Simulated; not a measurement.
{"formula": "Au2InSn", "space_group": "Pmmn", "property": "surface energy and work function", "of": {"face": "(0 1 0)", "termination": "half a plane of InSn, with 2 Au at 1.41 Å beneath it as cut"}, "method": {"name": "r²SCAN on a slab", "program": "dft", "known_error": "In our r²SCAN tests, work functions were 0.2 eV too low on average and up to 0.7 (37 faces of 16 crystals), and five elements' mean surface energies within 21% of measurement; compounds' are untested."}, "notes": ["The surface stress is rough: in our test on one face of a metal, it went from 0.8 to 1.9 N/m with the mesh and the thickness.", "The cut leaves half of one plane on each side, and a face that ends in a whole plane can have very different values.", "The slab is bare and stoichiometric. A learned potential (PET-OMat) chose its cut and starting positions, from which r²SCAN relaxed it. A reconstruction may have been missed, and no other thickness was tried.", "The values leave out spin–orbit coupling."], "values": {"surface_energy_J_per_m2": 1.0, "work_function_eV": 4.39, "tensile_surface_stress_averaged_over_directions_N_per_m": 0.9, "outer_atoms_move_out_from_slab_middle_A": {"In": -0.28, "Sn": 0.14}}, "structure": {"origin_choice": 2, "cell": {"a": 4.337, "b": 5.628, "c": 7.375}, "sites": [["Au", "4e", 0.25, 0.5017, 0.2493], ["In", "2a", 0.25, 0.25, 0.584], ["Sn", "2b", 0.25, 0.75, 0.9104]], "relaxed_in": "r²SCAN", "starting_structure": "a calculated one from the Alexandria database", "slab": {"atoms": 48, "thickness_A": 16.9, "surface_cell": {"a": 8.56, "b": 8.56, "gamma": 119.1}}}, "ground_state": {"method": "r²SCAN", "program": "dft", "energy_above_hull_meV_per_atom": 0, "magnetic_order": "none"}, "notes_on_the_results": {"notes": ["The cut breaks 9.4 Au–In (2.85 to 2.86 Å), 9.4 Au–Sn (2.85 to 2.86 Å) and 6.3 Au–Au (2.80 to 2.83 Å) bonds per nm², for the two new faces together.", "Another cut of this face gives 1.02 J/m², as the mean of its two sides.", "The remaining notes are on the crystal's structure and ground state.", "The crystal's relaxation began in space group P2_1/m with 8 atoms in the primitive cell, and ended within 0.03 Å of the higher symmetry of space group Pmmn."]}, "run_times": {"this_property": ["The learned potential PET-OMat, first guess at the structure, which DFT may not use (8 atoms): 7 s on 4 vCPUs (AMD EPYC).", "The learned potential PET-OMat, screening and relaxations of candidate slabs, 3 runs (at most 112 atoms): from 58 s (1 face) to 3.2 min (14 faces) on 16 vCPUs, summing to 5.2 min.", "r²SCAN relaxation in a fixed cell, 6 runs (cell with vacuum): from 24 s (16 atoms, 63 k-points, 4 steps) to 4.0 min (48 atoms, 25 k-points, 5 steps) on 16 vCPUs (Intel Xeon), summing to 8.2 min.", "r²SCAN single point, 10 runs: from 25 s (8 atoms, 1,170 k-points) to 6.1 min (48 atoms, 49 k-points, cell with vacuum) on 16 vCPUs (Intel Xeon), summing to 14 min.", "Together these used 7.2 vCPU-hours.", "These runs were for 6 cuts of its faces together."]}}